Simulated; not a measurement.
{"material": "amorphous SiO₂/largely crystalline HfO₂ with an oxide layer of 75% Dy and 25% Tl", "family": "dipole layers between amorphous silica and largely crystalline hafnia", "design": {"dopant": "Tl", "codopant": "Dy", "share": 75}, "added_cations_1e14_per_cm2": {"Dy": 5.44, "Tl": 1.81}, "method": "Learned potentials made this structure. NEP89 quenched the two films, and PET-MAD relaxed them, and then, with every mass set to 25 u, melted the middle of the stack at 5000 K, held it at 3200 K for 4.5 ps, cooled it to 1400 K in 9 ps and then to 100 K, and relaxed it. r²SCAN in our DFT code at 500 eV (PAW, Γ point, dipole correction) then relaxed it for up to 12 steps, towards 0.12 eV/Å. Atoms tagged 0 stayed where the potentials put them, and those tagged 2 moved as one body. The undoped stacks' and crystalline oxides' values were calculated beforehand in our DFT code, with the same PAW files. A threshold shift is the vacuum step of a blank, which is the same stack with a layer of HfO₂, less this stack's. The learned potential is poor for open 4f shells, so it melted Y in place of Dy, and only the DFT relaxation tells the two apart. There Dy is trivalent, with its 4f electrons held in the core, so their levels are left out of the gap.", "check_against_measurements": "This method missed its check: for six elements, differences between mean shifts were 0.32 V off, where 0.25 was allowed and predicting no change gives 0.44. That supports a large change's direction, and not its size. The other quantities are unchecked. Measured with Dy alone, in other stacks: about −0.25 V from a 1 nm cap, of which an unknown share reached the interface (Van Elshocht et al., Journal of Vacuum Science and Technology B 27, 209, 2009). No measured shift was compared for Tl.", "limits": "There is no silicon channel, gate metal or fixed charge, and the layer was put at the interface by hand. The potentials have no explicit long-range electrostatics. PET-MAD's energies favour large dipoles more than r²SCAN's do, so it probably exaggerates differences between layers. The slab's free faces can set its gap. The melt's height is fixed by an assumed volume for each oxide, which the added thickness mostly repeats.", "note": "This is one small glass. Its step scatters from glass to glass by 0.6 to 1.2 V, depending on the layer, so only the mean of many is a prediction. A state's shares are as our DFT code divides it among the atoms, and another division would give other shares.", "caution": "Some of these results are doubtful; see the notes after them.", "zero_of_the_shifts": "The blank only adds HfO₂ to HfO₂, which should shift nothing, yet its vacuum step lies 0.26 ± 0.05 V from that of the stack with no layer, for an unknown cause. So the zero of these shifts is unsure by about that much, and those from the blank were mostly more negative than the measured ones.", "threshold_shift_of_all_cells_V": {"mean": -0.504, "standard_error": 0.078, "cells": 124, "mean_from_the_stack_with_no_layer": -0.222}, "r2SCAN": {"vacuum_step_hafnia_less_silica_eV": -1.844, "slab_gap_eV": 3.206, "highest_filled_state_shares": {"O": 0.64, "Si": 0.04, "Hf": 0.0, "Dy": 0.0, "Tl": 0.32}, "lowest_empty_state_shares": {"O": 0.39, "Si": 0.0, "Hf": 0.6, "Dy": 0.01, "Tl": 0.0}, "threshold_shift_V": 0.163, "largest_force_left_eV_per_angstrom": 0.08, "dopants": {"Dy": {"effective_coordination_number": 5.41, "oxygen_bond_angstrom": 2.259, "share_of_its_oxygens_on_Si": 0.41, "share_of_its_oxygens_on_Hf": 0.67}, "Tl": {"effective_coordination_number": 2.85, "oxygen_bond_angstrom": 2.671, "share_of_its_oxygens_on_Si": 0.83, "share_of_its_oxygens_on_Hf": 0.17}}, "Si_O_Si_bridges": 42, "oxygens_on_one_Si": 12, "O_O_bonds": 0}, "structure_from_the_learned_potentials": {"cell_angstrom": [10.5, 10.5, 29.0], "elements": "O O Si O O Si O Si Si O O O Si O O O O O O O O O O Si O O O O O Si Si O Si Si O O O O Si O O O O Si Si O Si Si Si O O Si Si O Si O O O Si O O O Si O Si O O Si O O O Si O O Hf O O O Hf O Hf O O O O O O Hf O O Hf O O O O O Hf O Hf O Hf O Hf O Hf Hf O Hf Hf Hf O Hf O O Hf O O Hf O Hf O Hf O O O O O O O O Hf Hf O Hf O O O O Hf O Hf O O O O Dy O Dy Dy O Dy Tl O O O Dy O Tl O O O Dy", "tags": "101110010000011110111100011001100101111000100010100000101101001000011010121221211211122112111121122211222212222121212122112212211112111222211212111111111111111111", "positions_angstrom": [[7.037, 8.036, 11.496], [4.267, 9.809, 8.636], [1.265, 9.773, 11.886], [7.726, 10.19, 12.833], [10.348, 0.158, 12.068], [1.011, 0.326, 6.589], [6.202, 9.382, 6.715], [4.948, 0.94, 10.843], [4.406, 6.244, 7.057], [1.91, 1.123, 5.487], [3.037, 5.492, 7.448], [6.726, 3.792, 5.028], [10.164, 8.204, 6.476], [1.235, 6.632, 9.621], [4.958, 1.996, 12.032], [1.199, 6.669, 14.326], [8.202, 1.828, 11.428], [7.624, 4.59, 7.446], [1.777, 9.695, 10.315], [5.251, 9.999, 11.646], [7.633, 1.205, 16.304], [3.493, 1.03, 10.095], [8.337, 10.475, 7.706], [10.288, 6.881, 9.017], [7.386, 8.302, 8.754], [1.818, 4.112, 9.222], [8.605, 9.823, 10.424], [5.408, 3.419, 7.309], [9.9, 5.67, 8.011], [1.769, 6.866, 12.773], [6.416, 9.218, 12.501], [10.489, 1.35, 7.294], [3.357, 1.663, 6.014], [2.107, 5.403, 10.258], [8.288, 2.269, 6.374], [3.648, 5.633, 10.364], [9.628, 2.33, 18.901], [7.843, 9.352, 18.02], [8.031, 8.325, 10.222], [9.252, 4.658, 5.524], [2.946, 2.609, 7.295], [0.332, 9.541, 5.863], [3.339, 7.116, 12.948], [2.288, 4.052, 7.623], [7.985, 3.82, 6.056], [8.599, 2.178, 9.01], [7.389, 2.251, 10.053], [4.647, 9.438, 7.095], [2.795, 10.325, 9.21], [0.233, 6.815, 5.841], [1.908, 10.267, 7.813], [6.268, 4.406, 8.299], [8.918, 1.454, 7.612], [4.84, 5.424, 5.692], [7.074, 2.623, 16.849], [10.433, 8.205, 8.09], [0.947, 8.202, 12.258], [6.675, 3.737, 9.753], [7.622, 9.087, 7.369], [9.17, 7.144, 10.2], [4.16, 0.255, 6.242], [5.475, 5.844, 8.266], [8.777, 0.294, 11.72], [4.175, 7.852, 6.848], [10.364, 5.351, 6.479], [8.543, 8.26, 6.316], [1.026, 4.237, 6.622], [4.733, 4.227, 15.098], [3.903, 3.211, 14.242], [4.233, 2.712, 5.098], [6.195, 1.189, 9.81], [5.255, 3.833, 5.713], [2.943, 3.4, 19.668], [6.637, 0.75, 23.912], [7.967, 2.35, 20.074], [6.64, 4.25, 23.922], [1.386, 0.748, 23.913], [9.009, 6.124, 15.392], [2.682, 9.49, 23.544], [5.897, 3.462, 16.03], [6.875, 5.95, 19.828], [9.407, 2.498, 22.153], [5.321, 0.739, 20.36], [9.705, 8.844, 16.045], [4.568, 0.255, 15.6], [9.079, 7.75, 23.965], [6.685, 5.996, 21.96], [4.721, 2.449, 19.547], [5.513, 4.131, 20.352], [6.682, 9.5, 21.955], [2.958, 4.015, 17.611], [0.371, 0.754, 20.462], [2.728, 8.014, 19.648], [0.348, 6.543, 17.921], [6.686, 2.506, 21.958], [0.181, 7.744, 20.306], [1.552, 6.288, 19.798], [1.434, 5.994, 21.96], [2.684, 2.494, 23.546], [6.638, 7.751, 23.914], [6.622, 9.55, 19.766], [8.247, 6.326, 18.15], [7.934, 9.496, 23.539], [4.154, 9.492, 22.153], [0.02, 0.748, 22.439], [7.934, 2.496, 23.543], [0.173, 9.506, 18.434], [7.934, 5.997, 23.545], [2.683, 5.992, 23.548], [0.019, 7.747, 22.439], [3.827, 7.744, 23.97], [3.248, 0.038, 17.099], [3.832, 4.242, 23.972], [8.201, 4.411, 19.962], [5.268, 7.744, 22.442], [5.411, 7.706, 20.157], [4.156, 5.994, 22.16], [1.506, 9.624, 19.884], [1.386, 7.744, 23.915], [0.023, 4.247, 22.443], [3.009, 5.828, 18.516], [4.407, 7.525, 18.279], [9.079, 0.744, 23.964], [9.406, 9.498, 22.147], [1.123, 3.428, 17.711], [3.827, 0.739, 23.966], [1.436, 2.504, 21.959], [3.65, 5.066, 16.026], [0.478, 4.424, 20.197], [4.04, 2.31, 17.627], [0.059, 7.123, 15.878], [5.273, 4.246, 22.447], [2.543, 0.641, 19.069], [1.132, 2.458, 19.704], [5.728, 7.628, 16.475], [4.159, 2.496, 22.159], [1.432, 9.495, 21.956], [9.082, 4.245, 23.966], [5.268, 0.744, 22.44], [7.909, 7.84, 20.169], [9.226, 8.029, 18.714], [1.39, 4.247, 23.921], [6.626, 2.41, 18.458], [9.407, 5.997, 22.156], [3.159, 8.464, 16.8], [9.962, 0.331, 16.923], [1.539, 0.567, 16.349], [9.636, 4.518, 18.236], [7.008, 5.776, 16.349], [8.203, 3.775, 16.805], [4.184, 7.363, 14.867], [8.89, 5.606, 12.72], [1.428, 5.53, 11.839], [2.321, 10.459, 12.861], [5.661, 5.838, 18.251], [6.44, 9.692, 16.213], [5.587, 5.513, 14.56], [5.288, 5.105, 11.779], [8.004, 0.436, 20.174], [5.864, 8.727, 13.936], [5.146, 9.592, 18.198], [3.847, 1.163, 13.682]]}, "structure_after_r2SCAN": {"cell_angstrom": [10.5, 10.5, 29.0], "elements": "O O Si O O Si O Si Si O O O Si O O O O O O O O O O Si O O O O O Si Si O Si Si O O O O Si O O O O Si Si O Si Si Si O O Si Si O Si O O O Si O O O Si O Si O O Si O O O Si O O Hf O O O Hf O Hf O O O O O O Hf O O Hf O O O O O Hf O Hf O Hf O Hf O Hf Hf O Hf Hf Hf O Hf O O Hf O O Hf O Hf O Hf O O O O O O O O Hf Hf O Hf O O O O Hf O Hf O O O O Dy O Dy Dy O Dy Tl O O O Dy O Tl O O O Dy", "tags": "101110010000011110111100011001100101111000100010100000101101001000011010121221211211122112111121122211222212222121212122112212211112111222211212111111111111111111", "positions_angstrom": [[7.02, 8.099, 11.453], [4.267, 9.809, 8.636], [1.224, 9.822, 11.853], [7.698, 10.233, 12.798], [10.325, 0.225, 12.067], [1.011, 0.326, 6.589], [6.202, 9.382, 6.715], [4.957, 0.987, 10.785], [4.406, 6.244, 7.057], [1.91, 1.123, 5.487], [3.037, 5.492, 7.448], [6.726, 3.792, 5.028], [10.164, 8.204, 6.476], [1.247, 6.632, 9.602], [5.006, 2.048, 11.967], [1.414, 6.804, 14.268], [8.184, 1.859, 11.415], [7.624, 4.59, 7.446], [1.762, 9.746, 10.297], [5.232, 10.044, 11.58], [7.536, 1.298, 16.065], [3.492, 1.076, 10.052], [8.337, 10.475, 7.706], [10.288, 6.881, 9.017], [7.386, 8.302, 8.754], [1.786, 4.103, 9.213], [8.634, 9.842, 10.406], [5.408, 3.419, 7.309], [9.9, 5.67, 8.011], [1.81, 6.975, 12.653], [6.386, 9.272, 12.444], [10.489, 1.35, 7.294], [3.357, 1.663, 6.014], [2.114, 5.392, 10.229], [8.288, 2.269, 6.374], [3.656, 5.551, 10.321], [9.541, 2.44, 18.664], [7.753, 9.456, 17.786], [8.051, 8.346, 10.211], [9.252, 4.658, 5.524], [2.946, 2.609, 7.295], [0.332, 9.541, 5.863], [3.369, 7.304, 12.679], [2.288, 4.052, 7.623], [7.985, 3.82, 6.056], [8.599, 2.178, 9.01], [7.377, 2.27, 10.034], [4.647, 9.438, 7.095], [2.799, 10.348, 9.198], [0.233, 6.815, 5.841], [1.908, 10.267, 7.813], [6.268, 4.406, 8.299], [8.918, 1.454, 7.612], [4.84, 5.424, 5.692], [6.97, 2.71, 16.611], [10.433, 8.205, 8.09], [0.868, 8.25, 12.197], [6.675, 3.75, 9.751], [7.622, 9.087, 7.369], [9.178, 7.15, 10.204], [4.16, 0.255, 6.242], [5.475, 5.844, 8.266], [8.759, 0.328, 11.694], [4.175, 7.852, 6.848], [10.364, 5.351, 6.479], [8.543, 8.26, 6.316], [1.026, 4.237, 6.622], [4.618, 4.337, 14.894], [3.698, 3.33, 14.115], [4.233, 2.712, 5.098], [6.205, 1.197, 9.748], [5.255, 3.833, 5.713], [2.847, 3.471, 19.419], [6.55, 0.848, 23.674], [7.88, 2.45, 19.833], [6.553, 4.348, 23.684], [1.299, 0.846, 23.674], [9.084, 6.131, 15.222], [2.594, 9.589, 23.305], [5.794, 3.552, 15.792], [6.798, 6.036, 19.583], [9.32, 2.596, 21.915], [5.235, 0.831, 20.123], [9.646, 8.89, 15.829], [4.494, 0.352, 15.42], [8.992, 7.848, 23.726], [6.598, 6.095, 21.722], [4.634, 2.536, 19.311], [5.431, 4.217, 20.109], [6.595, 9.598, 21.717], [2.871, 4.1, 17.38], [0.282, 0.858, 20.224], [2.624, 8.113, 19.415], [0.286, 6.65, 17.718], [6.599, 2.604, 21.72], [0.087, 7.853, 20.072], [1.463, 6.396, 19.562], [1.347, 6.092, 21.722], [2.597, 2.592, 23.308], [6.551, 7.849, 23.676], [6.538, 9.655, 19.524], [8.161, 6.429, 17.905], [7.846, 9.595, 23.301], [4.067, 9.591, 21.915], [-0.067, 0.846, 22.201], [7.847, 2.594, 23.305], [0.054, 9.622, 18.197], [7.847, 6.095, 23.307], [2.596, 6.09, 23.31], [-0.068, 7.845, 22.201], [3.74, 7.842, 23.732], [3.154, 0.119, 16.893], [3.745, 4.34, 23.734], [8.129, 4.511, 19.715], [5.181, 7.842, 22.204], [5.325, 7.791, 19.921], [4.069, 6.092, 21.922], [1.39, 9.72, 19.646], [1.299, 7.842, 23.677], [-0.064, 4.345, 22.205], [2.94, 5.9, 18.328], [4.32, 7.592, 18.069], [8.991, 0.842, 23.726], [9.318, 9.596, 21.909], [1.032, 3.547, 17.457], [3.739, 0.837, 23.728], [1.349, 2.602, 21.721], [3.586, 5.226, 15.843], [0.383, 4.519, 19.963], [3.952, 2.402, 17.392], [0.075, 7.211, 15.7], [5.186, 4.344, 22.208], [2.466, 0.707, 18.841], [1.028, 2.565, 19.466], [5.612, 7.69, 16.285], [4.072, 2.595, 21.921], [1.345, 9.593, 21.718], [8.995, 4.343, 23.728], [5.181, 0.842, 22.202], [7.821, 7.943, 19.936], [9.125, 8.13, 18.48], [1.302, 4.345, 23.683], [6.534, 2.495, 18.219], [9.319, 6.095, 21.918], [3.045, 8.547, 16.595], [9.866, 0.403, 16.634], [1.452, 0.655, 16.128], [9.556, 4.617, 17.968], [6.946, 5.872, 16.088], [8.085, 3.876, 16.578], [4.033, 7.426, 14.714], [9.23, 5.268, 12.58], [1.434, 5.578, 11.82], [2.281, 10.482, 12.835], [5.595, 5.903, 18.011], [6.331, 9.766, 16.002], [5.476, 5.597, 14.316], [5.488, 5.558, 11.588], [7.915, 0.538, 19.958], [5.818, 8.778, 13.859], [5.056, 9.678, 17.971], [3.778, 1.285, 13.558]]}, "notes_on_the_results": {"known_limit": "Where our DFT code holds a lanthanide's 4f shell in the core, it uses pslibrary's PAW files with an added f projector. That projector was set by agreement with VASP, so a repeat in VASP isn't wholly independent. "}, "run_times": ["melt and quench of 2 cells with the learned potential PET-MAD, 64 runs (162 atoms): 2,609 to 7,715 s each on 4 vCPUs (AMD EPYC, Intel Xeon).", "r²SCAN relaxation in our DFT code, 124 runs (162 atoms): 99 to 851 s each on 16 vCPUs (AMD EPYC, Intel Xeon).", "HSE06 single point in our DFT code, 4 runs (162 atoms): 441 to 795 s each on 16 vCPUs (AMD EPYC, Intel Xeon)."]}